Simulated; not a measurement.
{"formula": "BaMnAsF", "space_group": "P4/nmm", "property": "magnetocrystalline anisotropy and orbital moments", "method": {"name": "r²SCAN with spin–orbit coupling, in the projected form, by second variation", "program": "dft", "known_error": "On insulators with first-row d³ or high-spin d⁵ ions in our tests, it missed the measured anisotropy by up to 0.35 meV per magnetic atom. On eight of those in the DFT code, second variation missed by up to 0.13 meV, which was half of that crystal's measured value, and gave the wrong sign for one with a tiny anisotropy. r²SCAN has no unique form for spins that can tilt. On 60 random magnets with small cells, in the DFT code but with older PAW data and coarser k-meshes, the spin–orbit part in its multicollinear form, which we trust less, differed from the projected form's by a median of 21%, and had the other sign for 6. In the projected form, second variation came within 10% of self-consistent runs for 56 of the 58 of those that had both."}, "notes": ["These values belong to the calculated collinear order, which may well not be the real one, and another order would have others.", "In the calculated order, spins are opposed in all of the Mn–Mn pairs at 3.02 Å and in none at 4.27 Å. The real crystal's pattern can be another.", "The anisotropy is for 0 K, and includes the dipolar energy. We haven't tested the orbital moments against measurements.", "The remaining notes are on the crystal's structure and ground state.", "r²SCAN can choose the wrong magnetic order, or give one to a crystal that really has none."], "caution": "Some of these results are doubtful; see the notes after them.", "structure": {"origin_choice": 2, "cell": {"a": 4.267, "c": 9.604}, "sites": [["Ba", "2c", 0.25, 0.25, 0.3391], ["Mn", "2a", 0.75, 0.25, 0], ["As", "2c", 0.25, 0.25, 0.8492], ["F", "2b", 0.75, 0.25, 0.5]], "relaxed_in": "r²SCAN", "starting_structure": "a calculated one from the Open Quantum Materials Database"}, "values": {"anisotropy_constant_MJ_per_m3": 0.35, "anisotropy_energy_meV_per_magnetic_atom": 0.19, "easy_axis": "c", "direction_is_clear_of_the_known_error": false, "orbital_moments_μB": {"spins along c": {"Mn": 0.017}, "spins along a": {"Mn": 0.013}}}, "ground_state": {"method": "r²SCAN", "program": "dft", "energy_above_hull_meV_per_atom": 0, "magnetic_order": "antiferromagnetic"}, "notes_on_the_results": {"notes": ["Spin–orbit coupling is added to the collinear state by second variation. In r²SCAN the spin moments within atomic spheres are Mn ±4.02 μB. Without spin–orbit coupling, and on a rough k-mesh, the gap is about 1.3 eV.", "The easy axis comes out as c. Spins at right angles to it, along a, cost 0.193 meV per magnetic atom more, so K = 0.354 MJ/m³, to within about 0.001 from the k-points and their smearing. In our tests on insulators semilocal functionals have missed by as much as this K, so which direction is easiest is in some doubt.", "In meV per magnetic atom, the energy along a less that along c is made of +0.125 from spin–orbit coupling in second variation and +0.068 from the dipolar fields between the atoms (without a sample's shape). Half the change in each element's spin–orbit energy is Ba +0.007, Mn +0.066, As +0.054, F +0.000. That splits what two elements cause together equally between them, and would add up to the first part if second order were exact.", "Orbital moments are means over a site's atoms, projected on orthogonalised (Löwdin) atomic orbitals, in second variation, and positive where parallel to the atom's spin.", "The dipolar part is summed over the spin density of the run without spin–orbit coupling. It leaves out each atom's field on itself, taking an atom to be all the points that lie nearest to it. With touching spheres as the atoms, it would be +0.070 meV per magnetic atom, in place of +0.068.", "In its projected form, r²SCAN sees the spin density only along the direction that is being tested, so a tilt of the spins away from that direction has no exchange field.", "The finest k-mesh has 512 points, with a smearing of 0.05 eV. The directions are compared by their free energies at that smearing. The PAW data and the cutoff, of 627 eV, are the defaults of the DFT code.", "The remaining notes are on the crystal's structure and ground state.", "Without a U, the gap in r²SCAN of a compound with moments on an open d shell can be several times too narrow."]}, "run_times": {"this_property": ["r²SCAN single point (8 atoms, 64 k-points, spin-polarised): 16 s on 4 vCPUs (Intel Xeon).", "NumPy and SciPy, dipolar sum over the spin density: 6 s on 4 vCPUs (Intel Xeon).", "r²SCAN single point with force-theorem magnetic anisotropy, continued from the converged state, 2 runs (8 atoms, 64 k-points, spin-polarised): 36 s and 1.8 min (512-point k-mesh for the non-self-consistent bands) on 4 vCPUs (Intel Xeon).", "Together these used 11 vCPU-minutes."]}}